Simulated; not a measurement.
{"formula": "Y3RuGa3Si2", "space_group": "P-62m", "property": "plasma frequency and Fermi velocity", "method": {"name": "r²SCAN", "program": "The DFT code and BoltzTraP2 26.3.1", "known_error": "In our tests on 28 metals, its plasma frequencies missed the measured ones by 13% in the median and were mostly too high, most of all in the magnets Fe and FeSn, at 1.7 and 2.6 times the measured."}, "notes": ["BoltzTraP2 interpolated the bands from 126 irreducible k-points. The sums over the Fermi surface are at 300 K, without spin–orbit coupling. The plasma frequency is Drude's, unscreened. All electrons are taken to have one mean free path λ, which isn't calculated. Correlations that make electrons heavier are left out."], "values": {"plasma_frequency_eV": 2.44, "rms_fermi_velocity_1e5_m_per_s": 3.56, "resistivity_times_mean_free_path_1e-16_ohm_m2": 31.3, "lowest_plasma_frequency_eV": 2.26, "highest_plasma_frequency_eV": 2.77, "resistivity_times_mean_free_path_along_best_axis_1e-16_ohm_m2": 25.9, "resistivity_times_mean_free_path_along_worst_axis_1e-16_ohm_m2": 34.9}, "structure": {"cell": {"a": 6.882, "c": 4.226}, "sites": [["Y", "3f", 0.4164, 0, 0], ["Ru", "1a", 0, 0, 0], ["Ga", "3g", 0.7678, 0, 0.5], ["Si", "2d", "1/3", "2/3", 0.5]], "relaxed_in": "r²SCAN", "starting_structure": "a calculated one from the Alexandria database"}, "ground_state": {"method": "r²SCAN", "program": "dft", "energy_above_hull_meV_per_atom": 102, "magnetic_order": "none"}, "notes_on_the_results": {"notes": ["The plasma frequency is 2.26 eV in the ab plane and 2.77 along c, with a root mean square of 2.44. On their own k-mesh, these sums have 0.35 states per eV and atom at the Fermi level.", "The resistivity times λ is 34.9 × 10⁻¹⁶ Ω m² in the ab plane and 25.9 along c, with a harmonic mean of 31.3."]}, "run_times": {"this_property": ["r²SCAN single point with band energies (9 atoms, 324 k-points, bands at 48 k-points): 22 s on 4 vCPUs (Intel Xeon).", "r²SCAN single point with band energies, 2 runs (9 atoms, 324 k-points): 12 s (bands at 126 k-points) and 14 s (bands at 320 k-points) on 16 vCPUs (AMD EPYC).", "BoltzTraP2, band interpolation and Boltzmann transport, 2 runs (9 atoms, 5 bands): 4 s (48 irreducible k-points) and 4 s (126 irreducible k-points) on 4 vCPUs (Intel Xeon).", "Together these used 8.9 vCPU-minutes."]}}